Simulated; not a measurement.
{"formula": "LaMoO4", "space_group": "P4/nbm", "property": "orbital make-up of the electronic states", "method": {"name": "r²SCAN+U (U = 2.7 eV on Mo), with Löwdin's projections of the states", "program": "our DFT code", "known_error": "In our tests on eleven compounds of Cr to Ni, VASP's U, which acts on other orbitals than our DFT code's, gave the d states 1 to 9 points more of the valence edge, in one made the lowest empty state another band's, and moved the d states' centre up by up to 0.4 eV and the anion's p down by up to 0.6 in the five where those were compared, while another choice of orbitals often changes a share by 10 to 60% of itself."}, "notes": ["Our DFT code projects the states on free atoms' orbitals, made orthogonal by Löwdin's method, and our own script averages over energy, so counts and shares are approximate.", "A shell's centre is the mean energy of the middle 80% of its filled states, over all its element's atoms, and its marks are the means around their 10% and 90% points. Its count includes its share of the bonds, so a formally empty shell has one too.", "What a shell has below the lowest energy that is counted, as in the 2s bands of N, O and F, is left out, so its count can be short.", "Energies are from the valence-band top, and states are counted down to −12 eV. A shell may have gaps between its marks, so its centre is a mean and needn't be a level. Weight in a distant band can pull a mark far out, and the centre too.", "The U lowers the filled states of the shell that it acts on and raises the empty ones, so these figures depend on its size.", "The shares of the highest filled and the lowest empty state are means over any states that are degenerate with them. Those within 0.3 eV can differ, since a flatter band nearby can outweigh that state.", "The rest of the states lies in shells that aren't named, such as most elements' outer s, or in no orbital, as between the atoms. Most metals' empty p shells aren't projected on, so their neighbours' counts and shares take in part of that weight.", "The d shell of La is wide enough to take in part of the neighbours' states, so its weight in the filled states can be too high.", "The f shell of La is empty in the free atom, so its count is mixed in from other states, and its weight in the filled states depends much on the projection.", "The remaining notes are on the crystal's structure and ground state.", "The gap in r²SCAN+U may be too narrow, but a U on Mo or W can also open a gap in a crystal that is really a metal.", "r²SCAN+U can choose the wrong magnetic order, or give one to a crystal that really has none.", "A U can give moments to a compound with one d electron that really has none, as it does the metal SrVO₃, and VO₂, whose ions really pair."], "caution": "The crystal's structure or ground state is in some doubt; see the notes after the results.", "values": {"filled_shells": {"La 5d": {"electrons_per_atom": 1.1, "centre_eV": -5.0, "lower_mark_eV": -6.5, "upper_mark_eV": -2.7}, "La 4f": {"electrons_per_atom": 0.2, "centre_eV": -3.98, "lower_mark_eV": -5.7, "upper_mark_eV": -1.7}, "Mo 4d": {"electrons_per_atom": 3.5, "centre_eV": -5.4, "lower_mark_eV": -6.5, "upper_mark_eV": -1.3}, "O 2p": {"electrons_per_atom": 4.8, "centre_eV": -4.34, "lower_mark_eV": -6.2, "upper_mark_eV": -2.7}}, "shares_within_0.3_eV_of_the_valence_band_top_percent": {"O 2p": 46, "Mo 4d": 45, "La 5d": 3, "La 4f": 2, "the rest": 3}, "shares_within_0.3_eV_of_the_conduction_band_bottom_percent": {"Mo 4d": 63, "O 2p": 16, "La 5d": 14, "La 4f": 1, "the rest": 6}, "shares_of_the_highest_filled_state_percent": {"O 2p": 51, "Mo 4d": 43, "La 4f": 2, "La 5d": 1, "the rest": 3}, "shares_of_the_lowest_empty_state_percent": {"Mo 4d": 66, "La 5d": 19, "O 2p": 10, "the rest": 5}}, "structure": {"origin_choice": 2, "cell": {"a": 5.697, "c": 5.173}, "sites": [["La", "2a", 0.25, 0.25, 0], ["Mo", "2d", 0.75, 0.25, 0.5], ["O", "8m", 0.0773, 0.9227, 0.2626]], "relaxed_in": "r²SCAN+U (U = 2.7 eV on Mo)", "starting_structure": "a calculated one from the Alexandria database"}, "ground_state": {"method": "r²SCAN+U", "program": "our DFT code", "energy_above_hull_meV_per_atom": 38, "magnetic_order": "antiferromagnetic"}, "notes_on_the_results": {"notes": ["The remaining notes are on the crystal's structure and ground state.", "The crystal's relaxation began in space group Pnc2 with 12 atoms in the primitive cell, and ended within 0.03 Å of the higher symmetry of space group P4/nbm.", "Another structure of this formula, one from Alexandria in space group C2/c, lies 28 meV per atom below the crystal.", "The electrons with a U may settle in several states, and this is the lowest that a search found in this cell."]}, "run_times": {"this_property": ["Our DFT code, r²SCAN+U single point with density of states (12 atoms, 150 k-points, 1,100-point k-mesh for the density of states, spin-polarised): 1.8 min on 16 vCPUs (AMD EPYC)."]}}